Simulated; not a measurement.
{"formula": "HfRuAl5", "space_group": "P4/mmm", "property": "Mössbauer parameters", "of": {"nucleus": "99Ru"}, "method": {"name": "r²SCAN", "program": "dft", "known_error": "In our tests its isomer shifts missed 11 measured ones by 0.06 mm/s on average, of a range of 1.9."}, "notes": ["The parameters are for atoms at rest. Velocities are for the γ ray of 89.4 keV. The coupling is eQVzz, for the excited level's tabulated quadrupole moment Q of +231 mb (Stone, IAEA, INDC(NDS)-0833, 2021).", "The isomer shift is against Ru metal, from the density at the nucleus by a straight line that is fitted to the measured shifts of 11 sites. Four of those are complex ions, which we calculated in salts of our own choice. We haven't compared this nucleus's calculated couplings with measured ones.", "Spin–orbit coupling is left out, which can move the gradients at and beside Hf. In our tests it moved some heavy elements' by next to nothing, and Bi's in Bi₂Se₃ by over half."], "caution": "Some of these results are doubtful; see the notes after them.", "structure": {"cell": {"a": 4.165, "c": 6.74}, "sites": [["Hf", "1a", 0, 0, 0], ["Ru", "1b", 0, 0, 0.5], ["Al", "1c", 0.5, 0.5, 0], ["Al", "4i", 0, 0.5, 0.2994]], "relaxed_in": "r²SCAN", "starting_structure": "a calculated one from the Alexandria database"}, "values": {"sites": {"Ru": {"isomer_shift_mm_per_s": -0.21, "quadrupole_coupling_mm_per_s": 0.04, "Vzz_1e21_V_per_m2": 0.56, "asymmetry": 0, "Vzz_axis": "along c"}}}, "ground_state": {"method": "r²SCAN", "program": "dft", "energy_above_hull_meV_per_atom": 52, "magnetic_order": "none"}, "notes_on_the_results": {"notes": ["At Ru, a coarser mesh of k-points changes the quadrupole coupling by 0.01 mm/s.", "By Löwdin's projections, Ru's d orbitals hold 7.81 electrons, and dxy + dx²−y² − (dxz + dyz)/2 − dz² is +0.08, with z along the axis of Vzz. These counts move charge from anions to cations, so they compare only between sites with like neighbours, and to about 0.03 electron. A positive imbalance makes Vzz more positive, but uneven p orbitals, which aren't counted, often outweigh it."]}, "run_times": {"this_property": ["r²SCAN single point with electric field gradients (7 atoms, 3,388 k-points): 8 s on 16 vCPUs (AMD EPYC).", "r²SCAN single point with electric field gradients (7 atoms, 1,536 k-points): 16 s on 4 vCPUs (AMD EPYC).", "r²SCAN single point (7 atoms, 720 k-points): 11 s on 4 vCPUs (AMD EPYC).", "Together these used 3.9 vCPU-minutes."]}}